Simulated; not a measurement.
{"fragment": "Sc(C2H5)Cp2", "formula": "ScC12H15", "abbreviations": {"Cp": "cyclopentadienyl, C5H5"}, "face": "Al₃Sc(111)", "about": "Part of a network of reactions for the thermal atomic layer deposition of Al3Sc on itself. The slab was cut from the crystal at rev-vdW-DF2's lattice (a = 4.094 Å), and is 7.3 Å thick, with its lowest 50% of atoms held and Al and Sc outermost. In rev-vdW-DF2 it had the lowest surface energy of 9 endings of 5 low-index faces that aren't polar, each in its smallest cell, at chemical potentials midway between those of the film's equilibria with its two neighbouring solids. In rev-vdW-DF2's tests of this slab with Cl, CO and an adatom, a finer k-mesh than the energies' moved an energy of adsorption by up to 0.03 eV (2.3%), a wider cell (where the site was the same) by 0.04 eV (2.8%), and more held layers by 0.11 eV (7.6%), where the percentages are of those energies' mean size.", "method": "Plane-wave PAW DFT. rev-vdW-DF2 made the structures and vibrations, from starts that learned potentials proposed, and r²SCAN+rVV10, optB88-vdW and RPBE are single points on those structures. optB88-vdW is close kin to rev-vdW-DF2, so their agreement shows little, and RPBE has no dispersion, so it binds large fragments too weakly. A star marks what is adsorbed. Each fragment is alone in its cell on a clean face, where a film that grows is crowded and rough. Energies are electronic, with no zero-point energy unless they say so. The slab is Al84Sc28, with its lowest 56 atoms held, in a cell of 2.03 nm² by 27.5 Å, with a dipole correction. Its k-mesh is 2×2 shifted for structures and 2×2 shifted for energies, which are extrapolated from a Gaussian smearing of 0.2 eV. Each energy had a search for lower electronic states. rev-vdW-DF2's also tested for a magnet, and the other methods have spin only where it found one. Free molecules and solids were relaxed in rev-vdW-DF2 too, in cells and meshes of their own, and each method has one cutoff for them and the slab. Atoms count as bonded within 1.22 times the sum of their covalent radii plus 0.1 Å, and hollows of different stacking aren't told apart. Wavenumbers are with the slab held still, so by the reduced mass the stretch of a bond to one of its atoms is too low, by up to about half where that atom is much the lighter.", "search": "The learned potential PET-MAD relaxed 112 starts, which were made by docking it at random sites. It then tried 96 changes to the lowest. Another learned potential relaxed 144 more starts. DFT relaxed 4 of the proposed structures.", "known_errors": ["Against 9 binding energies of H, O and small molecules on Ru, Rh and Ir, derived from measurements, the mean absolute error was 0.33 eV (29% of the mean size) in rev-vdW-DF2, 0.49 (43%) in r²SCAN+rVV10, 0.33 (29%) in optB88-vdW and 0.29 (25%) in RPBE. In rev-vdW-DF2, all of them were too strong. RPBE's error is mostly that of NH₃ and two alkanes, which it binds too weakly or not at all. In rev-vdW-DF2, 7 differences between them of over 0.2 eV (0.61 on average) were 25% off, and 100% had the right sign. So rev-vdW-DF2 missed our pass mark (0.2 eV and 25%, with differences under 50% off and 85% right in sign). Trends between faces are barely tested. No measured case had a halogen, a precursor or a large ligand, or was on Mo or a compound.", "In all 26 whole reactions that were checked against tabulated enthalpies (of metal halides, carbonyls and RuO₄), all four methods put the way from the gaseous precursor to the film too far uphill, by a mean 1.6 to 1.9 eV a molecule (47% to 57% of the mean size). Their spread doesn't show this error, and how it's shared among the steps is unknown.", "A random 75 early fragments were searched again, about three times as hard and from another seed. In rev-vdW-DF2 that found a state over 0.1 eV lower (3% of a mean formation energy) in 6 of them, by at most 0.8 eV. The larger ones among them had had about 50 to 65 starts on PET-MAD, where later ones have 112."], "first_starts_that_became_something_else_on_PET-MAD": {"ScCp2* + C2H5*": 8, "Sc(C2H5)(Cp)* + (Cp)*": 1}, "formation_energy_eV": {"reaction": "Sc(solid) + 12 CH4(g) → Sc(C2H5)Cp2* + 16.5 H2(g)", "rev-vdW-DF2": 9.42, "r²SCAN+rVV10": 10.77, "optB88-vdW": 9.21, "RPBE": 12.9, "range": "3.69 eV, 35% of their mean size (1.56 eV without RPBE)", "signs": "agree"}, "in_rev-vdW-DF2": {"bonded": "Sc to 2 Al and 1 Sc; C to 1 Al; C to 1 Sc (×2); H to 1 Sc", "bonds_to_the_slab_Å": {"Sc1–Al(s)": [3.18, 3.19], "Sc1–Sc(s)": [3.66], "C2–Al(s)": [2.15], "C5–Sc(s)": [2.81], "C25–Sc(s)": [2.75], "H26–Sc(s)": [2.17]}, "own_bonds_Å": {"Sc1–C2": 2.7, "Sc1–H4": 2.09, "C2–C5": 1.53, "Sc1–C9": 2.52, "Sc1–C11": 2.52, "C9–C11": 1.42, "Sc1–C13": 2.51, "C11–C13": 1.42, "Sc1–C15": 2.49, "C13–C15": 1.42, "Sc1–C17": 2.51, "C9–C17": 1.41, "C15–C17": 1.42, "Sc1–C19": 2.48, "Sc1–C21": 2.51, "C19–C21": 1.43, "Sc1–C23": 2.51, "C21–C23": 1.41, "Sc1–C25": 2.49, "C23–C25": 1.43, "Sc1–C27": 2.5, "C19–C27": 1.41, "C25–C27": 1.42}, "bader_charge_e": -0.46, "bader_charges_e": {"Sc1": 1.59, "C2": -0.62, "C5": -0.04, "C9": -0.14, "C11": -0.15, "C13": -0.17, "C15": -0.15, "C17": -0.12, "C19": -0.15, "C21": -0.12, "C23": -0.15, "C25": -0.27, "C27": -0.13}, "work_function_eV": {"clean": 4.43, "with_it": 3.8}, "d_band_centre_of_the_bonded_atoms_when_clean_eV": 1.96, "largest_move_of_a_slab_atom_Å": 0.38, "wavenumbers_cm-1": "41 44 67 72 81 93 102 125 140 161 187 191 219 242 252 274 283 288 315 353 368 544 591 597 599 600 717 763 773 786 793 817 825 825 832 847 849 883 891 893 926 956 979 984 1002 1014 1029 1037 1049 1057 1060 1127 1129 1144 1219 1221 1245 1322 1344 1358 1362 1368 1376 1417 1424 1425 1430 1435 1471 2710 2778 2798 2863 2899 2949 3068 3112 3117 3122 3128 3132 3133 3148 3153", "poses_and_their_eV_above_it_on_the_structures_mesh": [["Sc to 2 Al and 1 Sc; C to 1 Al; C to 1 Sc (×2); H to 1 Sc", 0.0], ["Sc to 2 Al; C to 1 Al; C to 1 Sc; H to 1 Sc", 0.07]], "structure_Å": "Sc1 0.00 0.00 2.97; C2 0.47 -2.58 2.36; H3 -0.37 -3.31 2.35; H4 0.27 -2.04 3.32; C5 1.79 -3.34 2.56; H6 2.00 -3.60 3.61; H7 2.68 -2.77 2.21; H8 1.75 -4.33 2.05; C9 1.96 -0.46 4.48; H10 2.09 -1.45 4.92; C11 2.50 -0.01 3.26; H12 3.14 -0.58 2.58; C13 2.12 1.35 3.08; H14 2.40 2.02 2.27; C15 1.31 1.73 4.19; H16 0.87 2.71 4.34; C17 1.23 0.61 5.06; H18 0.71 0.58 6.01; C19 -1.70 -0.61 4.68; H20 -1.39 -1.21 5.53; C21 -1.70 0.82 4.62; H22 -1.40 1.49 5.41; C23 -2.17 1.21 3.35; H24 -2.31 2.22 2.99; C25 -2.46 0.02 2.61; H26 -3.15 -0.02 1.74; C27 -2.20 -1.10 3.45; H28 -2.36 -2.14 3.18; Sc(s) -2.00 0.06 -0.10; Al(s) 0.18 -1.83 0.37; Al(s) 0.71 0.96 0.00; Sc(s) 2.39 -3.75 -0.14"}, "doubts": ["Some of these results are doubtful; see the notes after them."], "notes_on_the_results": {"doubts": ["In DFT 1 of its 4 starts didn't stay whole, and the lowest of those became Sc(C2H5)(Cp)* + (Cp)*, so this minimum may be a high and short-lived one, whose energy is no guide to how strongly the face binds it."]}, "run_times": ["a search for a fragment's poses with the learned potential PET-MAD (140 atoms): 1,453 s on 16 vCPUs (AMD EPYC).", "relaxations with a learned potential, and not DFT (140 atoms): 43 s on one shared H100.", "rev-vdW-DF2 relaxation of a slab, 5 runs (112 to 140 atoms): 53 to 2,448 s each on 16 vCPUs (AMD EPYC, Intel Xeon).", "rev-vdW-DF2 single point on a slab, with a search for lower electronic states, 4 runs (112 to 140 atoms): 47 to 406 s each on 16 vCPUs (AMD EPYC, Intel Xeon).", "r²SCAN+rVV10 single point on a slab, with a search for lower electronic states, 2 runs (112 to 140 atoms): 153 to 217 s each on 16 vCPUs (AMD EPYC).", "optB88-vdW single point on a slab, with a search for lower electronic states, 2 runs (112 to 140 atoms): 37 to 56 s each on 16 vCPUs (AMD EPYC).", "RPBE single point on a slab, with a search for lower electronic states, 2 runs (112 to 140 atoms): 37 to 41 s each on 16 vCPUs (AMD EPYC).", "rev-vdW-DF2 force constants of an adsorbate by finite differences in the DFT code, 5 runs (140 atoms): 723 to 2,949 s each on 16 vCPUs (AMD EPYC, Intel Xeon)."]}